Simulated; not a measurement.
{"series": "A film of tetragonal (P4mm) BaTiO₃ (001), 17 cation planes thick, ending in TiO₂, at the polar bulk's lattice, between two like electrodes, with Hf in place of all the outermost cations at the top face", "what_changes": "both electrodes", "about": "These values are gathered from the members' own records, and the series may have further members that aren't given here. A pair of members is compared in the methods that have both. The methods disagree on it if two put it in opposite orders, each by more than any stated margin, and it's otherwise too close to tell if one is within that margin. Signs are counted likewise. A percentage is null where the mean size is within the margin. Agreement between methods doesn't show that they're right.", "quantities": [{"quantity": "the electron barrier at the top electrode, with the polarisation pointing towards it, with HSE06's band edges, in eV", "methods_and_checks": ["Each is a shorted, periodic stack at 0 K, relaxed in r²SCAN+rVV10 in VASP from one domain, with interfaces that the learned potential PET-MAD proposed. The other methods are single points on that structure. The electrodes are strained onto the film, by amounts and in cells that can differ between members. An alloy is one ordered arrangement. A stack with an electrode of pure Fe, Co or Ni has collinear spin, and any other has no spin, even if it's magnetic. A barrier is the distance from the Fermi level to the film's band edge, extrapolated to its outermost cations along the straight line of the electrostatic potential at its middle's atoms, whose slope is the field. In a polar (001) fluorite that line is fitted with a tail from each face, which falls to 31% a plane, so its field is the one that the middle would have without the faces' distortions. The values with HSE06's edges are r²SCAN+rVV10's, moved by HSE06's shift of the edge in the film's bulk, so for one bulk their changes are r²SCAN+rVV10's own. These ideal interfaces miss our marks against measured ones, which are rough, oxidised and full of defects. Our 52 barriers with HSE06's edges are a mean of 0.6 eV (28%) off, counting three that we couldn't calculate as wholly wrong, and their changes between electrodes 0.47 eV (94%), with 71% of signs right. In GaN the Fermi level always came out too near the valence band, by up to 1.2 eV. In our own tests, HSE06 in the whole stack differed from its edges alone by a mean of 0.15 eV, and by up to 0.7 (25%). An electrode twice as thick moved two stacks' barriers by up to 0.07 eV (3%), and Quantum ESPRESSO matched VASP's PBEsol barriers to a mean of 0.01 eV (under 1%). Faces of nearly the same energy can have very different barriers, and the search can miss a lower one. Between HfO₂, Hf₀.₅Zr₀.₅O₂ and ZrO₂ on one electrode, beyond the usual shift between those films, 30% of the barriers differed by over 0.25 eV (14% of their mean), and the worst by 2.5 eV, which can reverse the change on switching. So such a difference may come from the face that was found, and not from the film or electrode."], "members": [{"member": "Pt(001)", "note": "Its cell has 16 Å², with an electrode strained by up to 1%. Polarised downwards: Its polarisation reversed. It has doubts on a band edge that may pin a lower method. ", "HSE06's edges on r²SCAN+rVV10's line-up": 1.02}, {"member": "SrO-ended SrRuO₃(001)", "note": "Its cell has 16 Å², with an electrode strained by up to 1%. It has doubts on spin and a band edge that may pin a lower method.", "HSE06's edges on r²SCAN+rVV10's line-up": 0.81}]}, {"quantity": "the electron barrier at the top electrode, with the polarisation pointing towards it, in eV", "methods_and_checks": ["Each is a shorted, periodic stack at 0 K, relaxed in r²SCAN+rVV10 in VASP from one domain, with interfaces that the learned potential PET-MAD proposed. The other methods are single points on that structure. The electrodes are strained onto the film, by amounts and in cells that can differ between members. An alloy is one ordered arrangement. A stack with an electrode of pure Fe, Co or Ni has collinear spin, and any other has no spin, even if it's magnetic. A barrier is the distance from the Fermi level to the film's band edge, extrapolated to its outermost cations along the straight line of the electrostatic potential at its middle's atoms, whose slope is the field. In a polar (001) fluorite that line is fitted with a tail from each face, which falls to 31% a plane, so its field is the one that the middle would have without the faces' distortions. These ideal interfaces miss our marks against measured ones, which are rough, oxidised and full of defects. Our 52 barriers with HSE06's edges are a mean of 0.6 eV (28%) off, counting three that we couldn't calculate as wholly wrong, and their changes between electrodes 0.47 eV (94%), with 71% of signs right. In GaN the Fermi level always came out too near the valence band, by up to 1.2 eV. In our own tests, HSE06 in the whole stack differed from its edges alone by a mean of 0.15 eV, and by up to 0.7 (25%). An electrode twice as thick moved two stacks' barriers by up to 0.07 eV (3%), and Quantum ESPRESSO matched VASP's PBEsol barriers to a mean of 0.01 eV (under 1%). Faces of nearly the same energy can have very different barriers, and the search can miss a lower one. Between HfO₂, Hf₀.₅Zr₀.₅O₂ and ZrO₂ on one electrode, beyond the usual shift between those films, 30% of the barriers differed by over 0.25 eV (14% of their mean), and the worst by 2.5 eV, which can reverse the change on switching. So such a difference may come from the face that was found, and not from the film or electrode."], "members": [{"member": "Pt(001)", "note": "Its cell has 16 Å², with an electrode strained by up to 1%. Polarised downwards: Its polarisation reversed. It has doubts on a band edge that may pin a lower method. ", "r²SCAN+rVV10": 0.63, "PBEsol": 0.41, "LDA": 0.36, "RPBE": 0.45, "TASK": 0.82}, {"member": "SrO-ended SrRuO₃(001)", "note": "Its cell has 16 Å², with an electrode strained by up to 1%. It has doubts on spin and a band edge that may pin a lower method.", "r²SCAN+rVV10": 0.42, "PBEsol": 0.14, "LDA": 0.1, "RPBE": 0.2, "TASK": 0.55}], "agreement": {"margin": 0.05, "all methods": {"on_each_member's_sign": {"agree": 2, "disagree": 0}, "on_each_pair's_order": {"agree": 1, "disagree": 0}}, "PBEsol against r²SCAN+rVV10": {"on_each_member's_sign": {"agree": 2, "disagree": 0}, "on_each_pair's_order": {"agree": 1, "disagree": 0}, "mean_difference": -0.25, "mean_absolute_difference_as_percent_of_the_mean_size": 47.6, "mean_absolute_difference_in_changes_between_members_as_percent_of_their_mean_size": 28.6}, "LDA against r²SCAN+rVV10": {"on_each_member's_sign": {"agree": 2, "disagree": 0}, "on_each_pair's_order": {"agree": 1, "disagree": 0}, "mean_difference": -0.295, "mean_absolute_difference_as_percent_of_the_mean_size": 56.2, "mean_absolute_difference_in_changes_between_members_as_percent_of_their_mean_size": 23.8}, "RPBE against r²SCAN+rVV10": {"on_each_member's_sign": {"agree": 2, "disagree": 0}, "on_each_pair's_order": {"agree": 1, "disagree": 0}, "mean_difference": -0.2, "mean_absolute_difference_as_percent_of_the_mean_size": 38.1, "mean_absolute_difference_in_changes_between_members_as_percent_of_their_mean_size": 19.0}, "TASK against r²SCAN+rVV10": {"on_each_member's_sign": {"agree": 2, "disagree": 0}, "on_each_pair's_order": {"agree": 1, "disagree": 0}, "mean_difference": 0.16, "mean_absolute_difference_as_percent_of_the_mean_size": 30.5, "mean_absolute_difference_in_changes_between_members_as_percent_of_their_mean_size": 28.6}}}, {"quantity": "the upward polarisation in the film's middle, as a share of the bulk's at the same strain, after relaxing from the upward state", "methods_and_checks": ["Each is a shorted, periodic stack at 0 K, relaxed in r²SCAN+rVV10 in VASP from one domain, with interfaces that the learned potential PET-MAD proposed. The other methods are single points on that structure. The electrodes are strained onto the film, by amounts and in cells that can differ between members. An alloy is one ordered arrangement. A stack with an electrode of pure Fe, Co or Ni has collinear spin, and any other has no spin, even if it's magnetic. The barriers' changes on switching also miss our mark. Eight are a mean of 0.7 eV (130%) from measured ones, which is worse than guessing no change. SrRuO₃'s screening length on BaTiO₃ is 2.1 and 3.4 times two measured ones. An electrode twice as thick moved two stacks' changes by 0.05 eV (14 and 10%). Faces of nearly the same energy can have very different barriers, and the search can miss a lower one. Between HfO₂, Hf₀.₅Zr₀.₅O₂ and ZrO₂ on one electrode, beyond the usual shift between those films, 30% of the barriers differed by over 0.25 eV (14% of their mean), and the worst by 2.5 eV, which can reverse the change on switching. So such a difference may come from the face that was found, and not from the film or electrode."], "members": [{"member": "Pt(001)", "note": "Its cell has 16 Å², with an electrode strained by up to 1%. Polarised downwards: Its polarisation reversed. It has doubts on a band edge that may pin a lower method. ", "r²SCAN+rVV10": 1.04}, {"member": "SrO-ended SrRuO₃(001)", "note": "Its cell has 16 Å², with an electrode strained by up to 1%. It has doubts on spin and a band edge that may pin a lower method.", "r²SCAN+rVV10": 0.68}]}, {"quantity": "the downward polarisation in the film's middle, as a share of the bulk's at the same strain, after relaxing from the downward state", "methods_and_checks": ["Each is a shorted, periodic stack at 0 K, relaxed in r²SCAN+rVV10 in VASP from one domain, with interfaces that the learned potential PET-MAD proposed. The other methods are single points on that structure. The electrodes are strained onto the film, by amounts and in cells that can differ between members. An alloy is one ordered arrangement. A stack with an electrode of pure Fe, Co or Ni has collinear spin, and any other has no spin, even if it's magnetic. The barriers' changes on switching also miss our mark. Eight are a mean of 0.7 eV (130%) from measured ones, which is worse than guessing no change. SrRuO₃'s screening length on BaTiO₃ is 2.1 and 3.4 times two measured ones. An electrode twice as thick moved two stacks' changes by 0.05 eV (14 and 10%). Faces of nearly the same energy can have very different barriers, and the search can miss a lower one. Between HfO₂, Hf₀.₅Zr₀.₅O₂ and ZrO₂ on one electrode, beyond the usual shift between those films, 30% of the barriers differed by over 0.25 eV (14% of their mean), and the worst by 2.5 eV, which can reverse the change on switching. So such a difference may come from the face that was found, and not from the film or electrode."], "members": [{"member": "Pt(001)", "note": "Its cell has 16 Å², with an electrode strained by up to 1%. Polarised downwards: Its polarisation reversed. It has doubts on a band edge that may pin a lower method. ", "r²SCAN+rVV10": -1.04}, {"member": "SrO-ended SrRuO₃(001)", "note": "Its cell has 16 Å², with an electrode strained by up to 1%. It has doubts on spin and a band edge that may pin a lower method.", "r²SCAN+rVV10": 0.72}]}]}